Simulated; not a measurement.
{"formula": "Mg2Pd2Pt3", "space_group": "C2/m", "property": "Bader charges", "method": {"name": "r²SCAN, with Bader's analysis of the density", "program": "our DFT code", "known_error": "In our tests on over 100 crystals, our DFT code's and VASP's mean charges of an element differed by 0.01 e in the median, and by about 0.3 e at most, in perchlorates, where our DFT code's match a calculation with all the electrons."}, "notes": ["Sites are numbered by element in the order of the structure's list, and are given only where an element's atoms differ by 0.05 e or more.", "A Bader charge is not an oxidation state: in a salt it's usually smaller, and in an alloy it also counts how the atoms share the space.", "Our own script averages the atoms' charges, and gives any maximum of the density on a bond between two like atoms of a non-metal or metalloid to those atoms.", "Electrons between the atoms, as in an electride, count as an atom's unless the density has a maximum there.", "The values leave out spin–orbit coupling."], "structure": {"cell": {"a": 8.629, "b": 4.011, "c": 6.307, "beta": 99.97}, "sites": [["Mg", "4i", 0.2945, 0, 0.8437], ["Pd", "4i", 0.4192, 0, 0.2797], ["Pt", "2a", 0, 0, 0], ["Pt", "4i", 0.1382, 0, 0.4276]], "relaxed_in": "r²SCAN", "starting_structure": "a calculated one from the Alexandria database"}, "values": {"mean_charges_e": {"Mg": 1.62, "Pd": -0.46, "Pt": -0.78}, "charges_of_unlike_sites_e": {"Pt1": -1.16, "Pt2": -0.59}, "mean_basin_volumes_Å3": {"Mg": 5.2, "Pd": 18.0, "Pt": 20.4}}, "ground_state": {"method": "r²SCAN", "program": "our DFT code", "energy_above_hull_meV_per_atom": 51, "magnetic_order": "none"}, "run_times": {"this_property": ["Our DFT code, r²SCAN single point with Bader charges (7 atoms, 784 k-points): 35 s on 4 vCPUs (AMD EPYC)."]}}